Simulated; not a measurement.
{"formula": "Mg4GaSn2", "space_group": "I4/mmm", "property": "plasma frequency and Fermi velocity", "method": {"name": "r²SCAN", "program": "The DFT code and BoltzTraP2 26.3.1", "known_error": "In our tests on 28 metals, its plasma frequencies missed the measured ones by 13% in the median and were mostly too high, most of all in the magnets Fe and FeSn, at 1.7 and 2.6 times the measured."}, "notes": ["BoltzTraP2 interpolated the bands from 2176 irreducible k-points. The sums over the Fermi surface are at 300 K, without spin–orbit coupling. The plasma frequency is Drude's, unscreened. All electrons are taken to have one mean free path λ, which isn't calculated. Correlations that make electrons heavier are left out.", "The remaining notes are on the crystal's structure and ground state.", "r²SCAN puts grey tin, the reference for Sn, about 0.1 eV per atom too far below white tin, the metal (against the real difference in Mehl et al., arXiv:2010.07168). So a metal's formation energy can be about 0.1 eV too high for each Sn atom, as our fit to measured intermetallics also finds, with a wide scatter. That changes its energy above the hull only where elemental Sn is a competing phase."], "structure": {"cell": {"a": 6.63, "c": 7.485}, "sites": [["Mg", "8f", 0.25, 0.25, 0.25], ["Ga", "2a", 0, 0, 0], ["Sn", "4c", 0, 0.5, 0]], "relaxed_in": "r²SCAN", "starting_structure": "a calculated one from the Alexandria database"}, "values": {"plasma_frequency_eV": 4.51, "rms_fermi_velocity_1e5_m_per_s": 8.54, "resistivity_times_mean_free_path_1e-16_ohm_m2": 22.7, "lowest_plasma_frequency_eV": 3.2, "highest_plasma_frequency_eV": 6.35, "resistivity_times_mean_free_path_along_best_axis_1e-16_ohm_m2": 13.5, "resistivity_times_mean_free_path_along_worst_axis_1e-16_ohm_m2": 34.6}, "ground_state": {"method": "r²SCAN", "program": "dft", "energy_above_hull_meV_per_atom": 153, "magnetic_order": "none"}, "notes_on_the_results": {"notes": ["The plasma frequency is 3.20 eV in the ab plane and 6.35 along c, with a root mean square of 4.51. On their own k-mesh, these sums have 0.25 states per eV and atom at the Fermi level.", "The resistivity times λ is 34.6 × 10⁻¹⁶ Ω m² in the ab plane and 13.5 along c, with a harmonic mean of 22.7."]}, "run_times": {"this_property": ["r²SCAN single point with band energies, 2 runs (7 atoms, 7×7×7 k-mesh): 14 s (bands at 59 k-points) and 19 s (bands at 126 k-points) on 4 vCPUs (Intel Xeon).", "r²SCAN single point with band energies, 7 runs (7 atoms, 7×7×7 k-mesh): from 5 s (bands at 320 k-points) to 41 s (bands at 2,176 k-points) on 16 vCPUs, summing to 91 s.", "BoltzTraP2, band interpolation and Boltzmann transport, 5 runs (7 atoms): from 13 s (6 bands, 59 irreducible k-points) to 43 s (6 bands, 2,176 irreducible k-points) on 4 vCPUs (AMD EPYC), summing to 1.7 min.", "Together these used 33 vCPU-minutes."]}}